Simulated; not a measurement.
{"formula": "Sc2P3N7", "space_group": "P-42_1m", "property": "second-order optical susceptibility", "method": {"name": "r²SCAN perturbation theory to third order, for the electrons at low frequency with the ions held", "program": "The DFT code, with our own scripts for the figures over directions", "known_error": "In our tests on 17 crystals with gaps over 1.5 eV in r²SCAN, a main entry was typically 15% from the one measured with infrared light and at worst 3 times it, in NaNO₂, and small entries were far rougher."}, "notes": ["The response has local fields but no excitons, and keeps r²SCAN's own gap, which is about 3.2 eV on its k-mesh, though a mesh can miss the band edges.", "d is half of χ⁽²⁾, in Voigt's notation with x, y and z along a, b and c. Symmetry, and Kleinman's at low frequency, gives the entries that aren't listed, and all change sign in the inverted crystal.", "A powder's d is Kurtz and Perry's root mean square over orientations, which ignores phase matching. The largest d is a size, without its sign.", "Miller's ratio is the powder's d over the cube of the mean linear susceptibility.", "The remaining notes are on the crystal's structure and ground state.", "The gap in r²SCAN is typically 20 to 30% too narrow, by our tests."], "values": {"powder_d_pm_per_V": 0.76, "largest_d_with_pump_and_harmonic_polarised_alike_pm_per_V": 1.03, "light_polarised_for_that_d": "at θ = 55° from z and φ = 45° from x", "d_pm_per_V": {"d14": -0.9}, "refractive_indices_for_light_polarised": {"across c": 2.315, "along c": 2.391}, "miller_ratio_pm_per_V": 0.008}, "structure": {"cell": {"a": 7.218, "c": 4.793}, "sites": [["Sc", "4e", 0.1567, 0.6567, 0.4794], ["P", "2a", 0, 0, 0], ["P", "4e", 0.3562, 0.8562, 0.0384], ["N", "2c", 0, 0.5, 0.8105], ["N", "4e", 0.359, 0.859, 0.7095], ["N", "8f", 0.0901, 0.1597, 0.801]], "relaxed_in": "r²SCAN", "starting_structure": "a guess, made by putting other elements into another crystal's structure, and relaxing or resizing it with learned potentials"}, "ground_state": {"method": "r²SCAN", "program": "dft", "energy_above_hull_meV_per_atom": 0, "magnetic_order": "none"}, "run_times": {"this_property": ["r²SCAN DFPT Raman tensors and χ⁽²⁾ with their ground state (24 atoms, 36 k-points, further k-points of its own for the field's response): 75 s on 16 vCPUs (AMD EPYC)."]}}